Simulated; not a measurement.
{"formula": "Sr8RhAu2", "space_group": "C2/m", "property": "relaxed structure and formation energy", "method": {"name": "r²SCAN", "program": "dft", "known_error": "On alloys and other crystals with few anions or none in our tests, it missed measured formation enthalpies by 0.05 eV per atom and volumes by 1.5% on average. Its competing phases and elements may have used any of our builds. Put on one zero, their energies agreed within 0.13 meV per atom in nine of ten, but about one magnetic run in fifty ended in another state."}, "notes": ["A learned potential took the relaxation's first steps, and DFT finished it. No distortion of lower symmetry was looked for, except any that an order of spins or orbitals brings, so the crystal may be unstable against one.", "The values with spin–orbit coupling rest on a further run, with no atom moved. All the others leave it out.", "The hull is built from a list of measured and predicted phases of these elements, in the same method. Most of those were relaxed by a learned potential and then loosely by DFT, which in a few left the potential's cell as it was.", "In our tests the cohesive energies of 22 transition metals missed by 0.4 eV per atom on average, and a compound carries its elements' errors in proportion.", "The states at the Fermi level are averaged over about 0.1 eV.", "A label such as Sr1 counts that element's sites, in the structure's order.", "The formation energy is relative to fcc Sr (ferromagnetic in r²SCAN, unlike the real metal; the moments lower that metal by about 8 meV per Sr atom), fcc Rh and fcc Au.", "Our list of phases has no other structure of this formula, so none was compared."], "values": {"formation_energy_eV_per_atom": -0.391, "energy_above_hull_meV_per_atom": 9, "cohesive_energy_eV_per_atom": 2.81, "band_gap_eV": 0.0, "states_at_fermi_level_per_eV_per_atom": 0.64, "unenhanced_sommerfeld_coefficient_mJ_per_K2_per_mol_of_atoms": 1.5, "density_g_per_cm3": 4.38, "volume_Å3_per_atom": 41.24, "magnetic_order": "none", "formation_energy_with_spin_orbit_eV_per_atom": -0.392, "band_gap_with_spin_orbit_eV": 0.0, "states_at_fermi_level_with_spin_orbit_per_eV_per_atom": 0.64, "dimensions_of_bonding": 3, "is_polar": false, "nearest_neighbours_Å": {"Sr–Rh": 2.91, "Sr–Au": 3.16}, "neighbours": {"Sr1": "1 Rh at 2.91 Å and 1 Au at 3.20 Å (Rh–Sr–Au 169°)", "Sr2": "2 Au at 3.16 and 3.37 Å (107° apart) and 1 Sr at 3.90 Å", "Sr3": "1 Rh at 2.95 Å and 2 Au at 3.17 and 3.35 Å", "Rh": "6 Sr (2 at 2.91 and 4 at 2.95 Å) [octahedron, angles 83 to 97°]", "Au": "7 Sr at 3.16 to 3.37 Å"}, "lowest_mixture_of_other_formulas": [{"formula": "Sr3Au2", "space_group": "R-3", "share_of_atoms": 0.455, "formation_energy_eV_per_atom": -0.693, "structure_is_from": "the Materials Project"}, {"formula": "Sr6Rh", "space_group": "Pnma", "share_of_atoms": 0.318, "formation_energy_eV_per_atom": -0.149, "structure_is_from": "Alexandria"}, {"formula": "Sr4Rh", "space_group": "Cmce", "share_of_atoms": 0.227, "formation_energy_eV_per_atom": -0.169, "structure_is_from": "OQMD"}], "energy_above_that_mixture_meV_per_atom": 9}, "structure": {"cell": {"a": 13.391, "b": 9.652, "c": 7.371, "beta": 107.78}, "sites": [["Sr", "4i", 0.133, 0, 0.7536], ["Sr", "4i", 0.4212, 0, 0.2295], ["Sr", "8j", 0.143, 0.2021, 0.2492], ["Rh", "2a", 0, 0, 0], ["Au", "4i", 0.3171, 0, 0.5604]], "relaxed_in": "r²SCAN", "before_relaxation": {"source": "a calculated one from the Alexandria database", "space_group": "C2/m", "cell": {"a": 13.419, "b": 9.733, "c": 7.359, "beta": 107.96}, "sites": [["Sr", "4i", 0.1318, 0, 0.7494], ["Sr", "4i", 0.4198, 0, 0.2241], ["Sr", "8j", 0.1438, 0.202, 0.247], ["Rh", "2a", 0, 0, 0], ["Au", "4i", 0.3194, 0, 0.5618]]}}, "notes_on_the_results": {"notes": ["No moments survive from a start with parallel spins."]}, "run_times": {"relaxation_and_ground_state": ["The learned potential PET-MAD, first guess at the structure, which DFT may not use (11 atoms): 15 s on 4 vCPUs (AMD EPYC).", "r²SCAN single point, 2 runs (11 atoms): 12 s (75 k-points, light settings) and 49 s (24 k-points, spin-polarised) on 4 vCPUs (AMD EPYC).", "r²SCAN single point (11 atoms, 75 k-points, spin-polarised, light settings): 16 s on 16 vCPUs (AMD EPYC).", "r²SCAN relaxation, 2 runs (11 atoms): 17 s (196 k-points, 2 steps) and 29 s (105 k-points, 5 steps) on 16 vCPUs (AMD EPYC).", "r²SCAN single point with band energies (11 atoms, 105 k-points, bands at 151 k-points): 28 s on 16 vCPUs (AMD EPYC).", "r²SCAN single point with density of states (11 atoms, 45 k-points, 360-point k-mesh for the density of states): 8 s on 16 vCPUs (AMD EPYC).", "r²SCAN+SOC single point with density of states (11 atoms, 45 k-points, 360-point k-mesh for the density of states): 54 s on 16 vCPUs (AMD EPYC).", "Together these used 46 vCPU-minutes."]}}